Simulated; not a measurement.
{"formula": "GeSe2", "space_group": "Fdd2", "property": "core-level shift in X-ray photoemission", "of": {"line": "Ge 3d", "reference": "germanium, in space group 227"}, "method": {"name": "r²SCAN without spin–orbit coupling, with a core electron taken out of one atom in a supercell of 54 atoms, and the valence electrons relaxed (ΔSCF). Our own script subtracts the reference crystal's result", "program": "VASP 6.6.1, with our DFT code and pydefect 0.10.1 for a charged supercell's images", "known_error": "In our tests on 31 lines of mostly covalent crystals with a gap and no oxygen or halogen, it missed the measured shifts by 0.3 eV on average, usually too high, and by about 0.9 in diamond, AlN and ZnS, while in ionic oxides most shifts were about 1 eV too high."}, "notes": ["The hole leaves the supercell charged. The screening part includes a correction of +0.29 eV for its periodic images, with the electrons' permittivity of 5.5 to 6.4 that our DFT code gives in r²SCAN.", "Counted from the valence band's top, as the known error's measurements of such crystals are too, a shift tells as much of that top as of the atom's charge. Counted from the Fermi level, as most spectra are, the line would lie higher by up to that top's real distance from the conduction band. The top is r²SCAN's, whose error differs between kinds of state, so a small shift between two crystals with unlike tops may be the functional's.", "The reference is counted from its valence band's top, so the shift is higher than it would be from its Fermi level, by up to its gap. The reference's hole is corrected for its periodic images, and that is subtracted with it.", "The sites of Ge are numbered as the structure lists them, and a value without a site is the mean over its atoms.", "A positive shift is a higher binding energy than the reference's. The initial-state part is from the level's depth in the ground state, and the screening part is positive where the hole is screened less well than in the reference. Satellites, vibrations and surfaces are left out.", "The level's depth is from the crystal's own cell, and the screening part from two runs of the supercell with the same settings, with the hole and without. There the hole's atom is a species of its own, and the others may have softer PAW files.", "The reference was calculated at its measured structure.", "The remaining notes are on the crystal's structure and ground state.", "The gap in r²SCAN+rVV10 is typically 20 to 30% too narrow, by our tests."], "caution": "The crystal's structure or ground state is in some doubt; see the notes after the results.", "structure": {"cell": {"a": 12.382, "b": 23.671, "c": 7.163}, "sites": [["Ge", "8a", 0, 0, 0], ["Ge", "16b", 0.1235, 0.1383, -0.0163], ["Se", "16b", 0.0484, 0.0746, 0.2051], ["Se", "16b", 0.0579, 0.1288, 0.6748], ["Se", "16b", 0.0866, 0.2306, 0.0891]], "relaxed_in": "r²SCAN+rVV10", "starting_structure": "a calculated one from the Materials Project"}, "values": {"binding_energy_from_the_valence_band_top_eV": 29.74, "binding_energy_shift_eV": 0.38, "initial_state_part_eV": 0.02, "screening_part_eV": 0.36, "binding_energy_from_the_valence_band_top_by_site_eV": {"Ge1": 29.75, "Ge2": 29.73}, "binding_energy_shift_by_site_eV": {"Ge1": 0.39, "Ge2": 0.37}, "initial_state_part_by_site_eV": {"Ge1": 0.03, "Ge2": 0.02}, "screening_part_by_site_eV": {"Ge1": 0.36, "Ge2": 0.36}, "counted_from": "the valence band's top", "reference_counted_from": "the valence band's top"}, "ground_state": {"method": "r²SCAN+rVV10", "program": "our DFT code", "energy_above_hull_meV_per_atom": 11, "magnetic_order": "none"}, "notes_on_the_results": {"notes": ["The remaining notes are on the crystal's structure and ground state.", "The crystal lies 11 meV per atom above another structure of this formula, one from the Materials Project in space group I-42d."]}, "run_times": {"this_property": ["Our DFT code, r²SCAN DFPT permittivity and Born charges with their ground state (18 atoms, 48 k-points, further k-points of its own for the field's response): 1.8 min on 16 vCPUs (AMD EPYC).", "Our DFT code, r²SCAN DFPT permittivity and Born charges with their ground state (2 atoms, 9×9×9 k-mesh, further k-points of its own for the field's response): 6 s on 4 vCPUs (AMD EPYC).", "pydefect, image-charge correction, 2 runs: 1 to 3 s each on 4 vCPUs.", "Its runs, timed or not, include those on its reference."]}}